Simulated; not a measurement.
{"formula": "Al2AmS4", "space_group": "Cccm", "property": "effective masses", "method": {"name": "r²SCAN without spin–orbit coupling or phonons, as the bare bands' conductivity masses, averaged over each edge's carriers at 300 K", "program": "The DFT code and BoltzTraP2 26.3.1"}, "notes": ["A carrier's mass is the harmonic mean over directions.", "The distance to the next band is the least at one k-point, among the states within 0.1 eV of the edge.", "A density-of-states mass is that of one band with both spins which would hold as many carriers.", "The moments are held in their order, which a real crystal may have lost at 300 K. Another order, even of nearly the same energy, can halve or double a heavy mass.", "In reality an actinide's 5f bands are much changed by spin–orbit coupling and by correlation, which are left out, so the figures for any edge that is made of them are only a rough guide.", "Coordinates of k are in the reciprocal axes of the conventional cell.", "The remaining notes are on the crystal's structure and ground state.", "Nearly all the compounds of Am from which the hull is built are copies of like elements' compounds, so a missing competing phase is likelier than usual.", "A partly filled 5f shell has several states in r²SCAN, and a calculation can end in one that is up to 0.1 eV per atom above the lowest, with another gap and another ranking of the magnetic orders. In our tests against measurement, r²SCAN bound trivalent americium too weakly, by about 0.8 eV for each Am atom, and tetravalent by 0.4. So it can make americium divalent where it really isn't.", "The ground state's moments on americium are the spins alone, without the orbital moments that spin–orbit coupling brings. In trivalent americium, the usual kind, the orbital moment cancels the spin, so americium may really have no moment.", "r²SCAN puts the filled 5f levels of americium too high and the empty ones too low, so the real gap may be much wider than r²SCAN's.", "With spin–orbit coupling a gap in r²SCAN is usually too narrow, so it needn't be nearer the real one than the gap without.", "r²SCAN can choose the wrong magnetic order, or give one to a crystal that really has none."], "caution": "Some of these results are doubtful; see the notes after them.", "values": {"electron_mass_mₑ": 0.6, "electron_masses_by_direction_mₑ": {"along a": 0.47, "along b": 0.48, "along c": 1.3}, "electron_density_of_states_mass_mₑ": 0.41, "effective_density_of_conduction_states_at_300_K_per_cm3": 6.6e+18, "conduction_bottom_at": "Γ", "distance_to_the_next_conduction_band_of_its_spin_eV": 0.33, "distance_to_the_conduction_bottom_of_the_other_spin_eV": 0.55, "hole_mass_mₑ": 25, "hole_masses_by_direction_mₑ": {"along b": 20, "along c": 27, "along a": 31}, "hole_density_of_states_mass_mₑ": 12, "effective_density_of_valence_states_at_300_K_per_cm3": 1e+21, "valence_top_at": "near k = (0.21, 1, 0)", "distance_to_the_next_valence_band_of_its_spin_eV": 0.0, "distance_to_the_valence_top_of_the_other_spin_eV": 2.71}, "structure": {"cell": {"a": 5.946, "b": 10.348, "c": 10.392}, "sites": [["Al", "8l", 0.0011, 0.2609, 0], ["Am", "4a", 0, 0, 0.25], ["S", "8k", 0.25, 0.25, 0.1644], ["S", "8l", 0.2335, 0.914, 0]], "relaxed_in": "r²SCAN", "starting_structure": "a guess, made by putting other elements into another crystal's structure, with its cell estimated from like compounds, by learned potentials and a fit to DFT's volumes"}, "ground_state": {"method": "r²SCAN", "program": "dft", "energy_above_hull_meV_per_atom": 0, "magnetic_order": "ferromagnetic"}, "notes_on_the_results": {"notes": ["Spin–orbit coupling, which is left out, takes much of r²SCAN's gap, so the real masses may be far from these, and even several times lighter.", "The gap of these bands, 1.03 eV, is well under HSE06's, 2.27, so their edges may be other states than the real ones, or have other shapes.", "A check of the slopes at some points suggests that the interpolation makes the holes about 10% too heavy."], "on_the_method": {"known_error": "We have no test on magnets or on bands as narrow as its holes', whose masses depend strongly on the functional, and whose real carriers often hop as small polarons."}}, "run_times": {"this_property": ["r²SCAN single point with band energies, 7 runs (14 atoms, 192 k-points, spin-polarised): from 16 s (bands at 14 k-points) to 1.8 min (bands at 320 k-points) on 16 vCPUs, summing to 6.6 min.", "BoltzTraP2, band interpolation and Boltzmann transport (14 atoms, 16 bands, 287 irreducible k-points): 23 s on 4 vCPUs (AMD EPYC).", "Together these used 1.8 vCPU-hours."]}}